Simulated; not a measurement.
{"formula": "BaS3", "space_group": "P2_12_12", "property": "second-order optical susceptibility", "method": {"name": "r²SCAN perturbation theory to third order, for the electrons at low frequency with the ions held, on the structure from r²SCAN+rVV10", "program": "The DFT code, with our own scripts for the figures over directions", "known_error": "In our tests on CdTe, ZnGeP₂, GaAs and ZnO, whose gaps in r²SCAN are under 1.5 eV, the largest entries were 1.2, 1.2, 1.35 and 3.2 times those measured with infrared light (ZnO's by Zu et al., arXiv:2304.14532), and a smaller entry was far rougher."}, "notes": ["The response has local fields but no excitons, and keeps r²SCAN's own gap, which is about 1.4 eV on its k-mesh, though a mesh can miss the band edges.", "d is half of χ⁽²⁾, in Voigt's notation with x, y and z along a, b and c. Symmetry, and Kleinman's at low frequency, gives the entries that aren't listed, and all change sign in the inverted crystal.", "A powder's d is Kurtz and Perry's root mean square over orientations, which ignores phase matching. The largest d is a size, without its sign.", "Miller's ratio is the powder's d over the cube of the mean linear susceptibility.", "The remaining notes are on the crystal's structure and ground state.", "A real form can lie above another if it is made at high pressure or temperature. DFT can also misrank two forms, as r²SCAN puts rutile above anatase, and hcp Co above bcc.", "The gap in r²SCAN+rVV10 is typically 20 to 30% too narrow, by our tests."], "values": {"powder_d_pm_per_V": 2.12, "largest_d_with_pump_and_harmonic_polarised_alike_pm_per_V": 2.89, "light_polarised_for_that_d": "at θ = 55° from z and φ = 45° from x", "d_pm_per_V": {"d14": 2.5}, "refractive_indices_for_light_polarised": {"along a": 2.028, "along b": 2.512, "along c": 2.519}, "miller_ratio_pm_per_V": 0.022}, "structure": {"cell": {"a": 8.424, "b": 9.987, "c": 5.043}, "sites": [["Ba", "2a", 0, 0, 0.0142], ["Ba", "2b", 0, 0.5, 0.9727], ["S", "4c", 0.1861, 0.2092, 0.5925], ["S", "4c", 0.2447, 0.0076, 0.5308], ["S", "4c", 0.2499, 0.2491, 0.9857]], "relaxed_in": "r²SCAN+rVV10", "starting_structure": "a calculated one from the Materials Project"}, "ground_state": {"method": "r²SCAN+rVV10", "program": "dft", "energy_above_hull_meV_per_atom": 59, "magnetic_order": "none"}, "notes_on_the_results": {"notes": ["The remaining notes are on the crystal's structure and ground state.", "The crystal lies 59 meV per atom above another structure of this formula, one from the Materials Project in space group P-42_1m."]}, "run_times": {"this_property": ["r²SCAN DFPT Raman tensors and χ⁽²⁾ with their ground state (16 atoms, 45 k-points, 160-point k-mesh for the density and further k-points of its own for the field's response): 8.0 min on 16 vCPUs (Intel Xeon)."]}}